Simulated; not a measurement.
{"formula": "CoFeP4O12", "space_group": "C2/c", "property": "phonon spectrum", "method": {"name": "harmonic phonons by finite displacements in r²SCAN+U", "program": "Our DFT code for the forces and phonopy 4.13 for the interpolation, with our own scripts for the force constants and sums", "known_error": "In our tests of r²SCAN, 11 of 136 crystals with a measured structure had an imaginary mode, and in 7 crystals whose lowest mode was at 20i to 73i cm⁻¹, VASP's lay within 9 cm⁻¹ of it."}, "notes": ["The LO–TO splitting is from Born charges and ε∞ found by perturbation theory in our DFT code with PBEsol+U, on the crystal as relaxed in PBEsol+U, with a U of 3.32 eV on Co and 3.5 eV on Fe, so the longitudinal modes and the highest frequency are less sure than the rest.", "The optical frequencies at Γ are without the shift of the longitudinal modes.", "The zone's boundary is listed only where a wave doubles the cell.", "A negative frequency is an imaginary one.", "Wavevectors q are in the reciprocal axes of the conventional cell.", "The remaining notes are on the crystal's structure and ground state.", "In our tests on oxides, the gap in r²SCAN with a U missed measured ones by 0.5 eV on average, and was about as often too wide as too narrow.", "r²SCAN+U can choose the wrong magnetic order, or give one to a crystal that really has none."], "caution": "Some of these results are doubtful; see the notes after them.", "structure": {"cell": {"a": 11.861, "b": 8.359, "c": 9.96, "beta": 118.56}, "sites": [["Co", "4c", 0.25, 0.25, 0], ["Fe", "4e", 0, 0.5524, 0.25], ["P", "8f", 0.01, 0.2348, 0.4773], ["P", "8f", 0.195, 0.0065, 0.6968], ["O", "8f", 0.0344, 0.3757, 0.4069], ["O", "8f", 0.0482, 0.2561, 0.918], ["O", "8f", 0.0756, 0.1093, 0.1538], ["O", "8f", 0.142, 0.1399, 0.5658], ["O", "8f", 0.2044, 0.4168, 0.824], ["O", "8f", 0.2322, 0.0761, 0.8479]], "relaxed_in": "r²SCAN+U (U = 2.3 eV on Co and 2.5 eV on Fe)", "starting_structure": "a guess, made by putting other elements into another crystal's structure, and relaxing or resizing it with learned potentials"}, "values": {"has_imaginary_modes": true, "most_imaginary_frequency_cm-1": -20, "most_imaginary_at": "q = (0, 1/3, 0)", "highest_frequency_cm-1": 1371, "optical_frequencies_at_gamma_cm-1": [61, 71, 80, 89, 90, 97, 120, 126, 129, 132, 139, 147, 153, 156, 157, 169, 170, 172, 183, 187, 200, 209, 209, 210, 211, 216, 222, 223, 231, 240, 240, 244, 267, 279, 281, 282, 301, 312, 318, 327, 328, 333, 337, 339, 339, 356, 370, 373, 381, 399, 402, 405, 411, 426, 441, 442, 446, 451, 456, 493, 494, 500, 503, 524, 526, 543, 562, 562, 564, 574, 579, 592, 601, 653, 672, 705, 707, 727, 732, 782, 805, 911, 911, 976, 997, 1011, 1020, 1032, 1034, 1061, 1068, 1080, 1099, 1109, 1110, 1126, 1151, 1209, 1257, 1264, 1274, 1279, 1303, 1322, 1326], "highest_longitudinal_frequency_at_gamma_cm-1": 1359, "frequencies_at_zone_boundary_cm-1": {"q = (1/2, 1/2, 0)": [32, 66, 71, 73, 84, 88, 92, 98, 103, 104, 116, 128, 130, 131, 149, 151, 155, 163, 170, 174, 177, 179, 184, 187, 193, 200, 210, 212, 218, 222, 229, 240, 240, 250, 252, 259, 277, 282, 286, 292, 306, 312, 325, 330, 333, 342, 344, 350, 371, 372, 379, 385, 396, 402, 403, 406, 430, 436, 442, 448, 451, 455, 490, 498, 509, 518, 521, 525, 553, 562, 566, 567, 576, 584, 594, 598, 657, 668, 700, 710, 724, 744, 792, 797, 911, 911, 994, 996, 1014, 1021, 1052, 1062, 1066, 1069, 1084, 1103, 1112, 1126, 1134, 1144, 1205, 1256, 1270, 1271, 1297, 1304, 1309, 1357], "q = (0, 0, 1/2)": [47, 47, 59, 59, 74, 74, 96, 96, 102, 102, 116, 116, 147, 147, 150, 150, 156, 156, 163, 163, 189, 189, 193, 193, 195, 195, 213, 213, 230, 230, 235, 235, 248, 248, 252, 252, 276, 276, 291, 291, 308, 308, 331, 331, 334, 334, 343, 343, 354, 354, 388, 388, 401, 401, 406, 406, 436, 436, 443, 443, 453, 453, 498, 498, 512, 512, 522, 522, 562, 562, 563, 563, 577, 577, 597, 597, 664, 664, 711, 711, 730, 730, 794, 794, 911, 911, 991, 991, 1021, 1021, 1039, 1039, 1066, 1066, 1094, 1094, 1109, 1109, 1142, 1142, 1241, 1241, 1271, 1271, 1305, 1305, 1338, 1338], "q = (1, 0, 0)": [48, 70, 79, 80, 90, 94, 96, 99, 112, 116, 124, 125, 126, 136, 140, 145, 156, 166, 172, 173, 175, 182, 189, 200, 202, 209, 209, 211, 216, 224, 227, 234, 243, 247, 252, 256, 258, 288, 289, 291, 297, 327, 327, 333, 334, 338, 342, 346, 362, 368, 385, 393, 393, 398, 400, 408, 430, 436, 442, 443, 448, 453, 480, 492, 504, 515, 524, 544, 545, 555, 558, 566, 574, 586, 594, 601, 663, 669, 702, 713, 724, 751, 776, 800, 911, 911, 976, 987, 1025, 1033, 1050, 1058, 1068, 1097, 1099, 1100, 1101, 1110, 1119, 1148, 1219, 1251, 1274, 1279, 1279, 1282, 1312, 1371], "q = (1/2, 1/2, 1/2)": [51, 53, 68, 82, 82, 90, 92, 94, 107, 111, 113, 117, 131, 142, 146, 150, 153, 154, 160, 171, 176, 190, 192, 197, 199, 207, 209, 211, 223, 224, 224, 228, 232, 244, 252, 263, 268, 283, 288, 299, 307, 320, 325, 333, 336, 340, 340, 346, 366, 375, 382, 386, 393, 395, 396, 404, 432, 434, 443, 451, 451, 454, 501, 504, 508, 512, 519, 530, 549, 555, 566, 566, 579, 580, 597, 598, 662, 662, 706, 709, 727, 739, 790, 796, 911, 911, 1000, 1003, 1011, 1025, 1044, 1059, 1066, 1071, 1085, 1092, 1112, 1119, 1132, 1143, 1239, 1245, 1274, 1281, 1282, 1302, 1315, 1360], "q = (1, 0, 1/2)": [62, 62, 68, 68, 94, 94, 100, 100, 114, 114, 123, 123, 134, 134, 149, 149, 162, 162, 163, 163, 179, 179, 184, 184, 210, 210, 219, 219, 220, 220, 223, 223, 237, 237, 258, 258, 279, 279, 283, 283, 320, 320, 329, 329, 337, 337, 344, 344, 359, 359, 388, 388, 396, 396, 403, 403, 434, 434, 444, 444, 450, 450, 494, 494, 515, 515, 523, 523, 550, 550, 561, 561, 581, 581, 596, 596, 663, 663, 709, 709, 733, 733, 792, 792, 911, 911, 990, 990, 1013, 1013, 1064, 1064, 1075, 1075, 1096, 1096, 1112, 1112, 1126, 1126, 1251, 1251, 1268, 1268, 1286, 1286, 1342, 1342]}, "dispersion_cm-1": {"(ζ, 0, 0)": {"ζ = 0": [0, 0, 0, 62, 71, 80, 89, 90, 97, 120, 126, 129, 132, 139, 148, 153, 156, "…", 1274, 1280, 1303, 1322, 1326], "ζ = 1/2*": [37, 47, 57, 69, 74, 92, 95, 96, 104, 109, 113, 128, 138, 142, 149, "…", 1276, 1280, 1294, 1307, 1357], "ζ = 1": [48, 70, 79, 80, 90, 94, 96, 99, 112, 116, 124, 125, 126, 136, 140, "…", 1274, 1279, 1279, 1282, 1312, 1371]}, "(0, ζ, 0)": {"ζ = 0": [0, 0, 0, 61, 71, 80, 89, 90, 98, 120, 127, 129, 132, 139, 147, 153, 156, "…", 1279, 1281, 1303, 1326, 1359], "ζ = 1/4*": [-22, 37, 63, 64, 73, 76, 85, 89, 108, 117, 120, 121, 130, 141, 148, "…", 1277, 1283, 1304, 1323, 1360], "ζ = 1/2*": [27, 67, 74, 77, 78, 83, 94, 95, 109, 109, 119, 126, 136, 136, 144, "…", 1272, 1287, 1306, 1314, 1363], "ζ = 1": [48, 70, 79, 80, 90, 94, 96, 99, 112, 116, 124, 125, 126, 136, 140, "…", 1274, 1279, 1279, 1282, 1312, 1371]}, "(0, 0, ζ)": {"ζ = 0": [0, 0, 0, 62, 71, 80, 89, 90, 97, 120, 126, 129, 134, 139, 153, 155, 156, "…", 1274, 1303, 1322, 1326, 1337], "ζ = 1/4*": [18, 29, 46, 62, 76, 79, 88, 95, 99, 109, 121, 125, 138, 147, 149, "…", 1273, 1302, 1314, 1333, 1338], "ζ = 1/2": [47, 47, 59, 59, 74, 74, 96, 96, 102, 102, 116, 116, 147, 147, 150, 150, 157, 157, 163, 163, 189, 189, 193, 193, 195, 195, 213, 213, 230, 230, "…", 1142, 1142, 1241, 1241, 1271, 1271, 1305, 1305, 1338, 1338]}}, "density_of_states": {"bin_width_cm-1": 100, "percent_of_modes": [7, 16, 14, 13, 9, 11, 2, 5, 0, 3, 7, 4, 5, 2], "percent_imaginary": "<0.1"}, "mean_frequency_cm-1": null, "zero_point_energy_meV_per_atom": null, "vibrational_entropy_J_per_K_mol_atoms": null, "isochoric_heat_capacity_J_per_K_mol_atoms": null}, "ground_state": {"method": "r²SCAN+U", "program": "our DFT code", "energy_above_hull_meV_per_atom": 0, "magnetic_order": "antiferromagnetic"}, "notes_on_the_results": {"notes": ["The force constants are from frozen waves at 6 distinct wavevectors, on a superlattice that is at least 14 Å across. One more wave was calculated, where the interpolation was imaginary.", "There are imaginary modes at 1 of the 7 wavevectors that were calculated. The lowest calculated mode is 20i cm⁻¹ at q = (0, 1/3, 0). It has 58% of its kinetic energy on O and 30% on P. O moves furthest. So the crystal would probably distort at 0 K, unless zero-point motion prevents it. Heat can make such a structure stable, which harmonic phonons can't show.", "The sums over the modes don't count as values, since they need every mode to be real. With every imaginary mode taken as a real one of the same size, the sums over the zone give a mean frequency of 517 cm⁻¹, a zero-point energy of 96.1 meV per atom, and at 298 K an entropy of 16.2 and a heat capacity of 15.9 J/(K·mol of atoms). The lowest gap in the spectrum runs from 411 to 426 cm⁻¹.", "The forces are those of its calculated antiferromagnetic order at 0 K.", "The dispersion's lines are in the reciprocal axes of the conventional cell, and run from Γ up to the wave that doubles the primitive cell. A point with * is interpolated, which is least sure for the lowest branches, and can make a real mode imaginary. At ζ = 0 the longitudinal modes have their shift for that direction. A mode with * that lies below the lowest calculated one may be the interpolation's own error. Here the interpolation may well make the lowest modes too soft. Only the lowest and the highest modes are listed, and … stands for the rest."]}, "run_times": {"this_property": ["Our DFT code, r²SCAN+U single point, 282 runs (spin-polarised): from 56 s (72 atoms, 24 k-points) to 30 min (216 atoms, 8 k-points) on 16 vCPUs, summing to 35 h.", "Our DFT code, PBEsol+U single point, 3 runs (72 atoms, spin-polarised): from 26 s (18 k-points) to 71 s (60 k-points) on 16 vCPUs (Intel Xeon), summing to 2.2 min.", "Our DFT code, PBEsol+U search for the lowest filling of the orbitals (72 atoms, 4 k-points, spin-polarised, light settings): 4.2 min on 16 vCPUs (Intel Xeon).", "Our DFT code, PBEsol+U relaxation (72 atoms, 18 k-points, spin-polarised, 7 steps): 49 s on 16 vCPUs (Intel Xeon).", "Our DFT code, PBEsol+U single point with band energies, 2 runs (72 atoms, 60 k-points, spin-polarised): 83 s (bands at 25 k-points) and 2.1 min (bands at 61 k-points) on 16 vCPUs (Intel Xeon).", "Our DFT code, PBEsol+U DFPT permittivity and Born charges with their ground state (72 atoms, 24 k-points, 96-point k-mesh for the field's response in a reduced basis, spin-polarised): 32 min on 32 vCPUs (Intel Xeon).", "phonopy, phonon spectrum and thermal properties from given force constants (36 atoms): 22 s on 4 vCPUs (AMD EPYC).", "phonopy, phonon density of states from given force constants (36 atoms): 9 s on 4 vCPUs (AMD EPYC).", "phonopy, phonon dispersion from given force constants (36 atoms): 2 s on 4 vCPUs (AMD EPYC).", "Together these used 584 vCPU-hours."]}}